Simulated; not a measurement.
{"formula": "TlAl(BO3)2", "space_group": "R-3", "property": "spin–orbit splittings at the band edges", "method": {"name": "r²SCAN with spin–orbit coupling", "program": "dft", "known_error": "In our tests on 11 semiconductors with no atom heavier than tellurium, r²SCAN's split-off energies were typically 5% under the measured ones (in Carrier and Wei, arXiv:cond-mat/0403409), while its gaps are usually too narrow, and its spin splittings have had only one test against measurement (Sakano et al., arXiv:1205.3005)."}, "notes": ["The bands, and so the gap, were made self-consistent with spin–orbit coupling, with no atom moved.", "The crystal has an inversion, which with time reversal keeps every level twofold, so no band's spins are split.", "Coordinates of k are in the reciprocal axes of the conventional cell.", "The remaining notes are on the crystal's structure and ground state.", "The gap in r²SCAN is typically 20 to 30% too narrow, by our tests."], "values": {"r²SCAN_gap_without_the_coupling_eV": 2.9, "r²SCAN_gap_with_the_coupling_eV": 2.9, "valence_top_at": "zone-boundary point k = (0.5, 0, 0.5)", "conduction_bottom_at": "Γ", "valence_spin_splitting_meV": 0, "valence_spin_splitting_coefficient_α_eV_Å": 0, "conduction_spin_splitting_meV": 0, "conduction_spin_splitting_coefficient_α_eV_Å": 0}, "structure": {"cell": {"a": 4.713, "c": 14.923}, "sites": [["Tl", "3a", 0, 0, 0], ["Al", "3b", 0, 0, 0.5], ["B", "6c", 0, 0, 0.24], ["O", "18f", 0.0228, 0.3986, 0.9082]], "relaxed_in": "r²SCAN", "starting_structure": "a calculated one from the Alexandria database"}, "ground_state": {"method": "r²SCAN", "program": "dft", "energy_above_hull_meV_per_atom": 0, "magnetic_order": "none"}, "notes_on_the_results": {"notes": ["Without the coupling, neither edge is a threefold level that lies clear of the other bands, so no split-off energy is given."]}, "run_times": {"this_property": ["r²SCAN+SOC single point with band energies (10 atoms, 100 k-points, with a search for the band edges over many further k-points): 5 s on 16 vCPUs (Intel Xeon)."]}}